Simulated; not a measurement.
{"formula": "Cs8Au3Cl4", "space_group": "C2/m", "property": "electric field gradients and quadrupole couplings", "method": {"name": "r²SCAN+rVV10", "program": "dft", "known_error": "In our tests on 74 crystals, none a known magnet or with a U, 83 quadrupole couplings lay typically 10% from the measured ones, but small ones can be far off, and in four salts with nearly degenerate d orbitals Fe's Mössbauer splittings were mostly 1.6 to 3 times too large."}, "notes": ["The gradients are for atoms at rest. Vzz is the tensor's principal value of largest size. A coupling is the size of eQVzz/h, for the isotope's tabulated quadrupole moment Q (Stone, IAEA, INDC(NDS)-0833, 2021). A site's number counts its element's sites in the structure's order. The gradients are calculated with harder PAW data than usual, which can change the gradients at elements other than Au by about a tenth.", "Spin–orbit coupling is left out, which can move the gradients at and beside Au. In our tests it moved some heavy elements' by next to nothing, and Bi's in Bi₂Se₃ by over half.", "The gradients are those of the magnetic state, whose order, uneven filling of the orbitals or slight distortion can give a site a gradient or an asymmetry that the structure's symmetry forbids. Where it makes a site's atoms differ, the largest is given. An NQR line leaves out the hyperfine field of that order, which would split it.", "The remaining notes are on the crystal's structure and ground state.", "r²SCAN+rVV10 can give a metal moments that are too large, or that the real one lacks, and can choose the wrong order."], "caution": "Some of these results are doubtful; see the notes after them.", "structure": {"cell": {"a": 14.052, "b": 14.082, "c": 9.892, "beta": 134.5}, "sites": [["Cs", "4g", 0, 0.2527, 0], ["Cs", "4h", 0, 0.2547, 0.5], ["Cs", "4i", 0.2566, 0, 0.5074], ["Cs", "4i", 0.2616, 0, 0.0136], ["Au", "2a", 0, 0, 0], ["Au", "4e", 0.25, 0.25, 0], ["Cl", "2b", 0, 0.5, 0], ["Cl", "2d", 0, 0.5, 0.5], ["Cl", "4f", 0.25, 0.25, 0.5]], "relaxed_in": "r²SCAN+rVV10", "starting_structure": "a calculated one from the Alexandria database"}, "values": {"sites": {"Cs1": {"Vzz_1e21_V_per_m2": 2.4, "asymmetry": 0.59, "isotope": "133Cs", "quadrupole_coupling_size_MHz": 0.199, "highest_NQR_line_MHz": 0.041}, "Cs2": {"Vzz_1e21_V_per_m2": -2.99, "asymmetry": 0.02, "isotope": "133Cs", "quadrupole_coupling_size_MHz": 0.248, "highest_NQR_line_MHz": 0.053}, "Cs3": {"Vzz_1e21_V_per_m2": 2.87, "asymmetry": 0.48, "isotope": "133Cs", "quadrupole_coupling_size_MHz": 0.238, "highest_NQR_line_MHz": 0.05}, "Cs4": {"Vzz_1e21_V_per_m2": -2.14, "asymmetry": 0.11, "isotope": "133Cs", "quadrupole_coupling_size_MHz": 0.178, "highest_NQR_line_MHz": 0.038}, "Cl1": {"Vzz_1e21_V_per_m2": -0.17, "asymmetry": 0.85, "isotope": "35Cl", "quadrupole_coupling_size_MHz": 0.345, "highest_NQR_line_MHz": 0.192}, "Cl2": {"Vzz_1e21_V_per_m2": -0.18, "asymmetry": 0.79, "isotope": "35Cl", "quadrupole_coupling_size_MHz": 0.362, "highest_NQR_line_MHz": 0.199}, "Cl3": {"Vzz_1e21_V_per_m2": 0.27, "asymmetry": 0.5, "isotope": "35Cl", "quadrupole_coupling_size_MHz": 0.524, "highest_NQR_line_MHz": 0.272}}}, "ground_state": {"method": "r²SCAN+rVV10", "program": "dft", "energy_above_hull_meV_per_atom": 81, "magnetic_order": "ferromagnetic", "kind_of_order_is_decided_in_this_method": false}, "notes_on_the_results": {"notes": ["By Löwdin's projections, Au1's d orbitals hold 9.83 electrons, and dxy + dx²−y² − (dxz + dyz)/2 − dz² is 0.00, with z along the axis of Vzz; Au2's d orbitals hold 9.81 electrons, and dxy + dx²−y² − (dxz + dyz)/2 − dz² is 0.00, with z along the axis of Vzz. These counts move charge from anions to cations, so they compare only between sites with like neighbours, and to about 0.03 electron. A positive imbalance makes Vzz more positive, but uneven p orbitals, which aren't counted, often outweigh it.", "At Cs1, Cs2, Cs3, Cs4, Cl1, Cl2 and Cl3, a coarser mesh of k-points may change the gradient by up to a quarter, or by 0.04 × 10²¹ V/m² where it is small.", "Where the asymmetry is near 1, Vzz's sign and axis say little.", "The remaining notes are on the crystal's structure and ground state.", "The magnetic order is undecided, since a rougher run with opposed spins, which are slight within the atomic spheres, ended near or below parallel spins and wasn't followed up.", "The ground state's bands, in r²SCAN+rVV10, touch or overlap only slightly, and that functional can close a real gap.", "Spin–orbit coupling takes the ground state's density of states at the Fermi level from 0.07 to 0.12 per eV per atom."]}, "run_times": {"this_property": ["r²SCAN+rVV10 single point with electric field gradients, 2 runs (15 atoms, spin-polarised, 800 eV cutoff): 5.1 min (5×5×5 k-mesh) and 13 min (300 k-points) on 16 vCPUs (Intel Xeon).", "r²SCAN+rVV10 single point (15 atoms, 5×5×5 k-mesh, spin-polarised): 2.5 min on 16 vCPUs (Intel Xeon).", "Together these used 5.5 vCPU-hours."]}}